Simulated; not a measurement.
{"formula": "Tb3SiBr3", "space_group": "I4_132", "property": "orbital make-up of the electronic states", "method": {"name": "r²SCAN+rVV10, with Löwdin's projections of the states", "program": "our DFT code", "known_error": "In our tests on 61 crystals, our DFT code and VASP agreed within 0.05 eV on a centre and 1 point on a share nine times in ten, but another choice of orbitals often changes a share by 10 to 60% of itself, and typically moves a centre by 0.1 eV, or by 0.3 for an early metal's d and 0.7 for a metal's p."}, "notes": ["Our DFT code projects the states on free atoms' orbitals, made orthogonal by Löwdin's method, and our own script averages over energy, so counts and shares are approximate.", "A shell's centre is the mean energy of the middle 80% of its filled states, over all its element's atoms, and its marks are the means around their 10% and 90% points. Its count includes its share of the bonds, so a formally empty shell has one too.", "Energies are from the Fermi level, and states are counted down to −17 eV. A shell may have gaps between its marks, so its centre is a mean and needn't be a level. Weight in a distant band can pull a mark far out, and the centre too.", "Densities of states are of both spins, and are converged to about 5%, except beside narrow peaks and in dips. Those at the Fermi level are averaged over about 0.1 eV, so beside a steep edge they take in its tail.", "The rest of the states lies in shells that aren't named, such as most elements' outer s, or in no orbital, as between the atoms. Most metals' empty p shells aren't projected on, so their neighbours' counts and shares take in part of that weight.", "The d shell of Tb is wide enough to take in part of the neighbours' states, so its weight in the filled states and at the Fermi level can be too high.", "These states are calculated without spin–orbit coupling, which would split Br 4p.", "The remaining notes are on the crystal's structure and ground state.", "Tb is calculated as trivalent, with its 4f electrons held in the core, so their moment and levels are left out. Its PAW file is pslibrary's, regenerated with an added f projector that was set by agreement with VASP."], "values": {"filled_shells": {"Tb 5d": {"electrons_per_atom": 2.1, "centre_eV": -3.02, "lower_mark_eV": -6.9, "upper_mark_eV": -0.4}, "Si 3p": {"electrons_per_atom": 3.1, "centre_eV": -2.33, "lower_mark_eV": -3.1, "upper_mark_eV": -1.8}, "Br 4p": {"electrons_per_atom": 5.3, "centre_eV": -5.94, "lower_mark_eV": -6.8, "upper_mark_eV": -5.1}}, "states_at_the_fermi_level_per_eV_per_atom": 0.31, "mean_states_per_eV_per_atom_in_ranges_from_the_fermi_level": {"−1.5 to 0 eV": 0.19, "−0.3 to 0 eV": 0.23, "0 to 0.3 eV": 0.32, "0 to 1.5 eV": 0.39}, "shares_at_the_fermi_level_percent": {"Tb 5d": 88, "Br 4p": 5, "Si 3p": 2, "the rest": 5}, "states_at_the_fermi_level_per_eV_per_atom_of_its_element": {"Tb 5d": 0.63, "Si 3p": 0.052, "Br 4p": 0.033}}, "structure": {"cell": {"a": 11.494}, "sites": [["Tb", "24g", 0.125, 0.1142, 0.3642], ["Si", "8a", 0.125, 0.125, 0.125], ["Br", "24h", 0.125, 0.3827, 0.8673]], "relaxed_in": "r²SCAN+rVV10", "starting_structure": "a measured one from the Crystallography Open Database"}, "ground_state": {"method": "r²SCAN+rVV10", "program": "our DFT code", "energy_above_hull_meV_per_atom": 0, "magnetic_order_without_4f_moments": "none"}, "notes_on_the_results": {"notes": ["Within 1.5 eV of the Fermi level the density of states, per eV and atom and averaged over about 0.1 eV, is highest (0.75) at the upper end of that range. Unaveraged, it is under 0.002, as in a gap or a very light band, from about −1.59 to −1.34 eV."]}, "run_times": {"this_property": ["Our DFT code, r²SCAN+rVV10 single point with density of states (28 atoms, 5×5×5 k-mesh, 8×8×8 k-mesh for the density of states): 86 s on 16 vCPUs (AMD EPYC)."]}}